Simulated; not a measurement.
{"formula": "LiBiGe2O6", "space_group": "C2/c", "property": "refractive index and optical absorption", "method": {"name": "r²SCAN by independent particles, moved to HSE06's gap, without excitons, local fields, phonons or spin–orbit coupling", "program": "dft", "known_error": "In our tests on 54 crystals with direct gaps over 1.2 eV, it missed the refractive index measured below the gap by 3% on average, while Abbe numbers were about a quarter too high, and absorption near the edge was often only half the measured."}, "notes": ["If p, d or f levels of Bi form a band edge, spin–orbit coupling mixes them, which can brighten a weak or forbidden transition, though not one that parity forbids, and can shrink the spread between polarisations.", "The onsets share the error of HSE06's gap. In our tests on 56 compounds of Tl, Pb or Bi, HSE06 without spin–orbit coupling missed the measured gap by 0.5 eV on average, and was usually too wide.", "Coordinates of k are in the reciprocal axes of the conventional cell.", "The remaining notes are on the crystal's structure and ground state.", "With spin–orbit coupling a gap in r²SCAN is usually too narrow, so it needn't be nearer the real one than the gap without."], "caution": "Some of these results are doubtful; see the notes after them.", "values": {"refractive_index_at_long_wavelengths": 1.91, "electronic_permittivity": 3.65, "refractive_index_at_589_nm": 1.96, "refractive_index_at_589_nm_by_polarisation": {"nearly perpendicular to the bc plane": 1.93, "along b": 1.96, "at 9° from c": 1.98}, "birefringence_at_long_wavelengths": 0.048, "birefringence_at_589_nm": 0.048, "abbe_number": 26, "onset_of_direct_absorption_at_1_per_μm_eV": 4.26, "onset_above_band_gap_eV": 0.17, "onset_of_direct_absorption_at_10_per_μm_eV": 4.83, "direct_absorption_at_589_nm_per_μm": 0, "efficiency_of_an_ideal_solar_cell_0.5_μm_thick_by_direct_absorption_percent": 0.0}, "structure": {"cell": {"a": 10.331, "b": 9.929, "c": 5.688, "beta": 109.84}, "sites": [["Li", "4e", 0, 0.23, 0.25], ["Bi", "4e", 0, 0.8786, 0.25], ["Ge", "8f", 0.1929, 0.4173, 0.7109], ["O", "8f", 0.1115, 0.2666, 0.5957], ["O", "8f", 0.1271, 0.0928, 0.1771], ["O", "8f", 0.1418, 0.4611, 0.9694]], "relaxed_in": "r²SCAN", "starting_structure": "a calculated one from the Alexandria database"}, "ground_state": {"method": "r²SCAN", "program": "dft", "energy_above_hull_meV_per_atom": 63, "magnetic_order": "none"}, "notes_on_the_results": {"notes": ["Every transition is moved up by 0.78 eV, which makes the least direct gap 4.26 eV, as in HSE06. The band gap in HSE06 is 4.10 eV, and without phonons nothing is absorbed between the two.", "The transition across r²SCAN's least direct gap, at a point near k = (0, 0.92, 0), is weak: its Kane energy 2|p|²/m is 0.46 eV, as a mean over polarisations. The first transition at that point whose mean Kane energy is 1 eV or more lies 1.06 eV higher.", "Some polarisation reaches 1 per μm at 4.26 eV, and at 4.78 eV all of them do, a spread of 0.52 eV. The first polarisation lies nearly perpendicular to the bc plane and the last at 8° from c, 76° apart.", "Up to 11 eV, the mean ε₂, smoothed by 0.1 eV, has peaks of 2.6 at 5.3 eV and 5.2 at 6.8 eV.", "Spin–orbit coupling, which is left out, narrows the least direct gap by 0.38 eV, and may move the onsets by as much.", "The remaining notes are on the crystal's structure and ground state.", "Without spin–orbit coupling, a wide gap in r²SCAN of an oxide of Bi is typically within about 10% of the measured edge of absorption."]}, "run_times": {"this_property": ["HSE06 single point with band energies (20 atoms, 24 k-points, bands at 5 k-points): 22 s on 16 vCPUs (Intel Xeon).", "r²SCAN single point with independent-particle optics (20 atoms, 60 k-points, 30-point k-mesh for the optics, 142 bands, k·p interpolation between the k-points): 81 s on 4 vCPUs (Intel Xeon).", "r²SCAN single point with independent-particle optics (20 atoms, 60 k-points, 1 k-point for the optics, 32 empty bands): 53 s on 4 vCPUs (Intel Xeon).", "Together these used 15 vCPU-minutes."]}}